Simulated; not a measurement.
{"formula": "Na3CeSn2Se6", "space_group": "C2/m", "property": "Mössbauer parameters", "of": {"nucleus": "119Sn"}, "method": {"name": "r²SCAN+rVV10", "program": "dft", "known_error": "In our tests its isomer shifts missed 27 measured ones by 0.12 mm/s on average, and its splittings were typically a quarter off, and too large for tin(II)."}, "notes": ["The parameters are for atoms at rest. Velocities are for the γ ray of 23.87 keV. The splitting has the sign of eQVzz, for the excited level's tabulated quadrupole moment Q of −132 mb (Stone, IAEA, INDC(NDS)-0833, 2021).", "The hyperfine field rests on the calculated magnetic order, leaves out its orbital and dipolar parts, and isn't given as a value. At Sb in Pd₂MnSb it was 15% too large (Phys. Rev. C 13, OSTI 7362589).", "The isomer shift is against CaSnO₃ or SnO₂, from the density at the nucleus by a straight line that is fitted to the measured shifts of 27 sites. How well it ranks similar crystals hasn't been tested.", "Spin–orbit coupling is left out, which can move the gradients at and beside Ce and Sn. In our tests it moved some heavy elements' by next to nothing, and Bi's in Bi₂Se₃ by over half.", "The gradients are those of the magnetic state, whose order, uneven filling of the orbitals or slight distortion can give a site a gradient or an asymmetry that the structure's symmetry forbids.", "The remaining notes are on the crystal's structure and ground state.", "r²SCAN leaves the 4f electron of trivalent Ce at the Fermi level, which can make an insulator a metal. A partly filled 4f shell has several states in r²SCAN, and a calculation can end in one that is up to 0.1 eV per atom above the lowest."], "caution": "The crystal's structure or ground state is in some doubt; see the notes after the results.", "structure": {"cell": {"a": 7.222, "b": 12.494, "c": 7.251, "beta": 109.33}, "sites": [["Na", "2a", 0, 0, 0], ["Na", "4g", 0, 0.3288, 0], ["Ce", "2d", 0, 0.5, 0.5], ["Sn", "4h", 0, 0.1658, 0.5], ["Se", "4i", 0.248, 0, 0.7354], ["Se", "8j", 0.2431, 0.3346, 0.7338]], "relaxed_in": "r²SCAN+rVV10", "starting_structure": "a calculated one from the Alexandria database"}, "values": {"sites": {"Sn": {"isomer_shift_mm_per_s": 3.18, "quadrupole_splitting_mm_per_s": 0.01, "Vzz_1e21_V_per_m2": -0.088, "asymmetry": 0.37, "Vzz_axis": "at 52° to its shortest bond (to Se)", "contact_hyperfine_field_T": null}}}, "ground_state": {"method": "r²SCAN+rVV10", "program": "dft", "energy_above_hull_meV_per_atom": 41, "magnetic_order": "antiferromagnetic"}, "notes_on_the_results": {"notes": ["At Sn the calculation gives a contact hyperfine field of size 80.3 T.", "By Löwdin's projections, Sn's valence shell holds 1.72 s and 1.79 p electrons, of which the p orbital along the axis of Vzz holds 0.61 electrons, and the two across it 0.59 each on average. These counts move charge from anions to cations, so they compare only between sites with like neighbours, and to about 0.03 electron. In our tests an imbalance of under 0.2 electron followed the gradient poorly. In a few test crystals an s electron was worth about +3.6 mm/s of shift, and a p electron −0.4.", "The remaining notes are on the crystal's structure and ground state.", "Only some starts reach its moments, and DFT often gives such a metal moments that the real one lacks, so this one's may not be real."]}, "run_times": {"this_property": ["r²SCAN+rVV10 single point with electric field gradients, 2 runs (24 atoms, spin-polarised): 4.2 min (144 k-points) and 4.3 min (300 k-points) on 16 vCPUs (Intel Xeon).", "r²SCAN+rVV10 single point (24 atoms, 144 k-points, spin-polarised): 2.5 min on 32 vCPUs (AMD EPYC).", "Together these used 3.6 vCPU-hours."]}}